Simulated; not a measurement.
{"formula": "Ba2YbBiO6", "space_group": "R-3", "property": "band gap and magnetic moments under pressure", "method": {"name": "r²SCAN, from cells of slightly less and more volume with the shape and atoms relaxed, at 0 K", "program": "dft", "known_error": "In our tests of r²SCAN on nine mostly stiff crystals without moments, the gap's dE/d ln V was on average 1.0 eV from the measured one and its dE/dP 7 meV per GPa, though a soft crystal's error per GPa can be many times that, and those tests say nothing of a magnet's slopes."}, "notes": ["Spin–orbit coupling is left out. With Bi it can narrow the gap or close it, and change its slope.", "The remaining notes are on the crystal's structure and ground state.", "r²SCAN binds trivalent Yb too weakly, by about 0.6 eV for each Yb atom beyond its usual error, and divalent YbCl₂ by 0.4, in our tests against measurement. It also puts Yb's filled 4f levels too high, which narrows the gap of a compound of divalent Yb or closes it.", "Beside the open 4f shell of trivalent Ce, Eu or Yb, the gap in r²SCAN usually opens at the 4f levels, and was 4 to 8 times too narrow in our tests on five oxides.", "r²SCAN can choose the wrong magnetic order, or give one to a crystal that really has none."], "caution": "Some of these results are doubtful; see the notes after them.", "structure": {"cell": {"a": 6.056, "c": 14.709}, "sites": [["Ba", "6c", 0, 0, 0.2504], ["Yb", "3a", 0, 0, 0], ["Bi", "3b", 0, 0, 0.5], ["O", "18f", 0.0079, 0.4654, 0.2486]], "relaxed_in": "r²SCAN", "starting_structure": "a calculated one from the Materials Project"}, "values": {"gap_slope_with_pressure_meV_per_GPa": null, "gap_slope_with_log_volume_eV": null, "least_direct_gap_slope_with_log_volume_eV": null, "log_moment_slope_with_log_volume": null, "hydrostatic_bulk_modulus_GPa": null}, "ground_state": {"method": "r²SCAN", "program": "dft", "energy_above_hull_meV_per_atom": 0, "band_gap_eV": 0.83, "magnetic_order": "antiferromagnetic"}, "notes_on_the_results": {"notes": ["Under pressure the cell's shape doesn't follow smoothly, so the numbers that follow may be far off, and don't count as results. With 2% less and more volume (steps of 0.02 in ln V), and the shape and atoms relaxed, in the same magnetic order, the pressure changes by +2.72 and −2.48 GPa, which is a bulk modulus of 130 GPa. Each 1% of volume changes a by 0.30% and c by 0.39%. The r²SCAN gap changes by −132 meV when squeezed and by −43 meV when stretched. Those make no single slope. The squeezed side alone gives a dE/d ln V of 6.60 eV and the stretched side −2.16, and neither counts as a result. The least direct gap changes by −151 meV when squeezed and by −28 meV when stretched. Those make no single slope. The squeezed side alone gives a dE/d ln V of 7.55 eV and the stretched side −1.39, and neither counts as a result. The integral of the spin density's size, which is 0.10 μB per atom, changes by +1.89% when squeezed and by −0.05% when stretched, but some spins turn over, so no slope is given.", "Its elastic constants didn't settle whether the structure is mechanically stable, and these results are for it with its symmetry kept.", "The remaining notes are on the crystal's structure and ground state.", "A further run with spin–orbit coupling ended with markedly other moments than the ground state's, which may or may not be the coupling's doing."]}, "run_times": {"this_property": ["r²SCAN relaxation in a fixed cell, with its SCF unconverged, 8 runs (20 atoms, 108 k-points, spin-polarised): 3.5 to 4.8 min each on 16 vCPUs (AMD EPYC), summing to 32 min.", "r²SCAN relaxation in a fixed cell, 8 runs (20 atoms, 108 k-points, spin-polarised): from 7.6 min (3 steps) to 35 min (21 steps) on 32 vCPUs (AMD EPYC), summing to 2.4 h.", "r²SCAN relaxation in a fixed cell, 3 runs (20 atoms, 108 k-points, spin-polarised): from 12 min (8 steps) to 17 min (7 steps) on 16 vCPUs (AMD EPYC), summing to 42 min.", "r²SCAN single point with band energies, 3 runs (20 atoms, 108 k-points, spin-polarised): from 5.5 min (bands at 36 k-points) to 5.9 min (bands at 37 k-points) on 16 vCPUs (AMD EPYC), summing to 17 min.", "Together these used 101 vCPU-hours."]}}